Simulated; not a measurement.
{"formula": "Cs5RbZnFeO5", "space_group": "Cm", "property": "band gap", "method": {"name": "HSE06, without phonons or spin–orbit coupling", "program": "dft", "known_error": "In our tests on 44 magnetic insulators of 3d metals, HSE06 missed the measured gap, mostly an edge of absorption, by 0.7 eV on average, and was usually too wide."}, "notes": ["The least direct gap is taken within one spin.", "Coordinates of k are in the reciprocal axes of the conventional cell.", "The remaining notes are on the crystal's structure and ground state.", "r²SCAN+U can choose the wrong magnetic order, or give one to a crystal that really has none."], "caution": "The crystal's structure or ground state is in some doubt; see the notes after the results.", "values": {"band_gap_eV": 2.19, "gap_type": "between opposite spins", "valence_top_at": "zone-boundary point k = (0, 1, 0.5)", "conduction_bottom_at": "Γ", "least_direct_gap_eV": 2.64, "least_direct_gap_at": "Γ", "sizes_of_the_largest_moments_within_atomic_spheres_μB": {"Fe": 3.29, "O": 0.14}}, "structure": {"cell": {"a": 7.428, "b": 12.282, "c": 7.277, "beta": 97.98}, "sites": [["Cs", "2a", 0, 0, 0], ["Cs", "4b", 0.126, 0.2554, 0.3305], ["Cs", "4b", 0.1264, 0.2916, 0.8262], ["Rb", "2a", 0.2725, 0, 0.6505], ["Zn", "2a", 0.4272, 0, 0.1685], ["Fe", "2a", 0.8119, 0, 0.5235], ["O", "2a", 0.5615, 0, 0.4153], ["O", "4b", 0.3407, 0.131, 0.0526], ["O", "4b", 0.4336, 0.3709, 0.5993]], "relaxed_in": "r²SCAN+U (U = 2.5 eV on Fe)", "starting_structure": "a calculated one from the Open Quantum Materials Database"}, "ground_state": {"method": "r²SCAN+U", "program": "dft", "energy_above_hull_meV_per_atom": 18, "band_gap_eV": 1.75, "magnetic_order": "ferromagnetic", "kind_of_order_is_decided_in_this_method": false}, "notes_on_the_results": {"notes": ["The valence top is in the minority spin, and the conduction bottom in the other.", "The remaining notes are on the crystal's structure and ground state.", "The magnetic order is undecided, since the lowest states are too close to rank with confidence. The spins lie 7.2 Å or more apart and hardly couple, so they would be paramagnetic at all but the lowest temperatures.", "The gap depends on the order: in r²SCAN+U and on the same k-points, another state, with opposed spins and no net moment, has a gap that is 0.13 eV wider."]}, "run_times": {"this_property": ["HSE06 single point with band energies, 2 runs (13 atoms, 3×3×3 k-mesh, bands at 6 k-points, spin-polarised): 30 to 69 s each on 16 vCPUs.", "PBEsol+U single point, 2 runs (13 atoms, 8 k-points, spin-polarised): 16 to 17 s each on 4 vCPUs (Intel Xeon).", "PBEsol+U search for the lowest filling of the orbitals (13 atoms, 8 k-points, spin-polarised, light settings): 15 s on 4 vCPUs (Intel Xeon).", "Together these used 30 vCPU-minutes."]}}